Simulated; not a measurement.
{"formula": "Zn3O(SO4)2", "space_group": "Cmcm", "property": "lattice thermal conductivity", "of": {"temperature_K": 300}, "method": {"name": "harmonic phonons by finite displacements in r²SCAN", "program": "Our DFT code for the forces and phonopy 4.13 for the interpolation, with our own scripts for the force constants and sums", "known_error": "In our tests of r²SCAN, 11 of 136 crystals with a measured structure had an imaginary mode, and in 7 crystals whose lowest mode was at 20i to 73i cm⁻¹, VASP's lay within 9 cm⁻¹ of it."}, "notes": ["The remaining notes are on the crystal's structure and ground state.", "The gap in r²SCAN is typically 20 to 30% too narrow, by our tests."], "caution": "Some of these results are doubtful; see the notes after them.", "values": {"conductivity_W_per_m_K": null}, "structure": {"cell": {"a": 14.119, "b": 7.375, "c": 6.653}, "sites": [["Zn", "4a", 0, 0, 0], ["Zn", "8g", 0.121, 0.2591, 0.25], ["S", "8g", 0.1463, 0.6956, 0.25], ["O", "4c", 0, 0.1257, 0.25], ["O", "8g", 0.0996, 0.5176, 0.25], ["O", "8g", 0.2492, 0.6677, 0.25], ["O", "16h", 0.1158, 0.2001, 0.5702]], "relaxed_in": "r²SCAN", "starting_structure": "a calculated one from the Materials Cloud three-dimensional crystals database, as copied in the data set Massive Atomic Diversity"}, "ground_state": {"method": "r²SCAN", "program": "our DFT code", "energy_above_hull_meV_per_atom": 7, "magnetic_order": "none"}, "notes_on_the_results": {"notes": ["No conductivity was calculated, since the Boltzmann equation needs every phonon to be real.", "There are imaginary modes at 3 of the 6 wavevectors that were calculated. The lowest calculated mode is 39i cm⁻¹ at Γ. It has 99% of its kinetic energy on O. O moves furthest. So the crystal would distort at 0 K, unless zero-point motion prevents it. Heat can make such a structure stable, which harmonic phonons can't show."]}, "run_times": {"this_property": ["Our DFT code, r²SCAN single point (28 atoms, 48 k-points): 27 s on 4 vCPUs (AMD EPYC).", "Our DFT code, r²SCAN single point, 114 runs: from 11 s (28 atoms, 48 k-points) to 53 s (56 atoms, 24 k-points) on 16 vCPUs (AMD EPYC), summing to 51 min.", "Our DFT code, r²SCAN DFPT permittivity and Born charges with their ground state (28 atoms, 36 k-points, further k-points of its own for the field's response): 22 s on 16 vCPUs (AMD EPYC).", "phonopy, phonon spectrum and thermal properties from given force constants (28 atoms): 10 s on 4 vCPUs (AMD EPYC).", "phonopy, phonon density of states from given force constants (28 atoms): 4 s on 4 vCPUs (AMD EPYC).", "Together these used 14 vCPU-hours."]}}